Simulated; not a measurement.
{"formula": "LiPbGdSe3", "space_group": "C2/m", "property": "Bader charges", "method": {"name": "r²SCAN+rVV10, with Bader's analysis of the density", "program": "our DFT code", "known_error": "In our tests on over 100 crystals, our DFT code's and VASP's mean charges of an element differed by 0.01 e in the median, and by about 0.3 e at most, in perchlorates, where our DFT code's match a calculation with all the electrons."}, "notes": ["Sites are numbered by element in the order of the structure's list, and are given only where an element's atoms differ by 0.05 e or more.", "A Bader charge is not an oxidation state: in a salt it's usually smaller, and in an alloy it also counts how the atoms share the space.", "Our own script averages the atoms' charges, and gives any maximum of the density on a bond between two like atoms of a non-metal or metalloid to those atoms.", "The values leave out spin–orbit coupling.", "The remaining notes are on the crystal's structure and ground state.", "Without spin–orbit coupling, the gap in r²SCAN+rVV10 of a compound of Pb, Bi or Po can be far wider than the real one, as it is in PbTe and Bi₂Te₃.", "With spin–orbit coupling a gap in r²SCAN+rVV10 is usually too narrow, so it needn't be nearer the real one than the gap without.", "r²SCAN+rVV10 can choose the wrong magnetic order, or give one to a crystal that really has none."], "caution": "The crystal's structure or ground state is in some doubt; see the notes after the results.", "structure": {"cell": {"a": 17.71, "b": 4.093, "c": 8.638, "beta": 104.02}, "sites": [["Li", "4i", -0.0005, 0, 0.6968], ["Pb", "4i", 0.3675, 0, 0.937], ["Gd", "4i", 0.3342, 0, 0.4096], ["Se", "2a", 0, 0, 0], ["Se", "2d", 0, 0.5, 0.5], ["Se", "4i", 0.1666, 0, 0.3553], ["Se", "4i", 0.1754, 0, 0.8232]], "relaxed_in": "r²SCAN+rVV10", "starting_structure": "a calculated one from the Open Quantum Materials Database"}, "values": {"mean_charges_e": {"Li": 0.9, "Pb": 1.03, "Gd": 1.84, "Se": -1.25}, "charges_of_unlike_sites_e": {"Se1": -1.16, "Se2": -1.5, "Se3": -1.25, "Se4": -1.18}, "mean_basin_volumes_Å3": {"Li": 4.0, "Pb": 25.4, "Gd": 17.2, "Se": 35.1}}, "ground_state": {"method": "r²SCAN+rVV10", "program": "our DFT code", "energy_above_hull_meV_per_atom": 41, "magnetic_order": "antiferromagnetic"}, "notes_on_the_results": {"notes": ["The remaining notes are on the crystal's structure and ground state.", "The ground state's band edges weren't searched for again with spin–orbit coupling, so its gap with that may be too wide."]}, "run_times": {"this_property": ["Our DFT code, r²SCAN+rVV10 single point with Bader charges (24 atoms, 80 k-points, spin-polarised): 1.9 min on 16 vCPUs (Intel Xeon)."]}}